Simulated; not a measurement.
{"formula": "BP", "space_group": "P6_3mc", "property": "large polarons", "method": {"name": "r²SCAN, by Fröhlich's model and Feynman's solution of it, from the band masses, the Born charges and the vibrations at Γ", "program": "dft", "known_error": "In our tests on six simple semiconductors and halides, the electrons' coupling lay within 20% of the value that follows from measurements in five (listed by Devreese, arXiv:cond-mat/0004497) and was half of it in CuCl (whose measured phonon we took from memory), and holes, edges of d or f bands and compounds of Pb, Bi or Po weren't tested."}, "notes": ["Masses are in electron masses, at the polar phonons' energy from each band edge, and α is the Fröhlich coupling. The model leaves out short-range forces, which can trap a carrier whatever its α.", "The remaining notes are on the crystal's structure and ground state.", "A real form can lie above another if it is made at high pressure or temperature. DFT can also misrank two forms, as r²SCAN puts rutile above anatase, and hcp Co above bcc.", "The gap in r²SCAN is typically 20 to 30% too narrow, by our tests."], "caution": "Some of these results are doubtful; see the notes after them.", "structure": {"cell": {"a": 3.191, "c": 5.295}, "sites": [["B", "2b", "1/3", "2/3", 0], ["P", "2b", "1/3", "2/3", 0.3742]], "relaxed_in": "r²SCAN", "starting_structure": "a calculated one from the Materials Project"}, "values": {"electron_frohlich_coupling": 0.008, "electron_polaron_binding_meV": 0.86, "electron_polaron_mass_m_e": 0.34, "hole_frohlich_coupling": 0.009, "hole_polaron_binding_meV": 0.91, "hole_polaron_mass_m_e": 0.42, "mean_longitudinal_polar_phonon_meV": 101}, "ground_state": {"method": "r²SCAN", "program": "dft", "energy_above_hull_meV_per_atom": 14, "magnetic_order": "none"}, "notes_on_the_results": {"notes": ["ε∞ is 8.68 and ε₀ is 8.77, and 1/ε∞ − 1/ε₀, as a mean over directions, is 0.00124. The longitudinal polar modes that screen most lie at about 101 meV.", "Electrons, at K: the conductivity mass is 0.34, and α uses ⟨√m⟩² = 0.35. Summed over the polar modes, α is 0.01, and with a mean phonon of 101 meV the length √(ħ/2mω) is 10.4 Å. The polaron is bound by 0.86 meV, and its mass is 0.34.", "Holes, at Γ: the conductivity mass is 0.42, and α uses ⟨√m⟩² = 0.40, over 2 bands. Summed over the polar modes, α is 0.01, and with a mean phonon of 101 meV the length √(ħ/2mω) is 9.7 Å. The polaron is bound by 0.91 meV, and its mass is 0.42.", "With so narrow a calculated gap, ε∞ and a light band's mass can be far off, and the polarons' values with them.", "The remaining notes are on the crystal's structure and ground state.", "The crystal lies 14 meV per atom above another structure of this formula, a measured one (COD 1541726) in space group F-43m."]}, "run_times": {"this_property": ["r²SCAN DFPT Γ-point phonons, permittivity and Born charges with their ground state (4 atoms, 405 k-points, 600-point k-mesh for the field's response in a reduced basis): 21 s on 4 vCPUs (AMD EPYC).", "r²SCAN single point with band energies, 4 runs (4 atoms, 245 k-points): from 2 s (bands at 56 k-points) to 2 s (bands at 10 k-points) on 4 vCPUs (AMD EPYC), summing to 8 s.", "Together these used 1.9 vCPU-minutes."]}}